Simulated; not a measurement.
{"formula": "PbSnTe2", "space_group": "P4/mmm", "property": "a calculation that gave no result", "of": {"calculation": "a search for hops corrected by DFT", "settings": {"ion": "Sn", "by": "interstitial", "directions": 1}}, "method": {"name": "a search for hops corrected by DFT, for the crystal as relaxed in r²SCAN+rVV10", "program": "UPET 0.3.1, and the DFT code"}, "notes": ["The remaining notes are on the crystal's structure and ground state.", "Without spin–orbit coupling, the gap in r²SCAN+rVV10 of a compound of Pb, Bi or Po can be far wider than the real one, as it is in PbTe and Bi₂Te₃.", "With spin–orbit coupling a gap in r²SCAN+rVV10 is usually too narrow, so it needn't be nearer the real one than the gap without."], "structure": {"cell": {"a": 4.537, "c": 6.414}, "sites": [["Pb", "1a", 0, 0, 0], ["Sn", "1d", 0.5, 0.5, 0.5], ["Te", "1b", 0, 0, 0.5], ["Te", "1c", 0.5, 0.5, 0]], "relaxed_in": "r²SCAN+rVV10", "starting_structure": "an ordered model of a disordered alloy, made by putting other elements into a structure from the Materials Project or the Crystallography Open Database and relaxing it with the learned potential PET-OMat"}, "ground_state": {"method": "r²SCAN+rVV10", "program": "dft", "energy_above_hull_meV_per_atom": 8, "magnetic_order": "none"}, "notes_on_the_results": {"notes": ["No barrier is given for interstitial Sn, since one candidate hop's saddle wasn't reached or wasn't sought, and the learned potential's rough energy halfway along it leaves open that this hop gives a lower path. The search ran in the learned potential PET-MAD, in a supercell of 64 atoms that repeats every 12.8 Å, with the crystal's lattice held. The interstitial is made by adding Sn²⁺, against a uniform background charge. The crystal's gap is too narrow to tell whether the interstitial keeps that charge, or passes some of it to the bands. In PET-MAD the perfect supercell is slightly unstable: relaxed from small random shifts, its atoms end up to 0.08 Å from their sites, and its energy falls by 0.5 meV per atom, or 0.03 eV in all. The hops are those of the distorted supercell, with one of each kind standing for the rest. As the potential relaxes it in this supercell, without DFT, the interstitial is at (0.00, 0.50, 0.33), with 4 Te at 3.01 to 3.37 Å, 2 Pb at 3.29 Å and 2 Sn at 2.96 Å. Energies are counted from the interstitial's lowest form, and the potential's values, in the same supercell, are in brackets. Those values, all of the potential's other figures below and the lengths of the hops come from structures that the potential relaxed and DFT didn't. The hop calculated in r²SCAN+rVV10 is one in which 2 atoms move together, by 2.50 and 2.50 Å, with its saddle at 0.62 eV (0.51). The potential's own energies, on structures that it relaxed and DFT didn't, give 0.51 eV in this supercell. Taken as they stand, DFT's give a path along a, or along a like direction in a separate row at 0.62 eV. That figure fails a check, so it may be far off, and doesn't count as a value. The potential's own figures are also in doubt, since the top of a hop that may decide the barrier changes from 0.83 to 0.15 eV between supercells of 64 and 320 atoms. So large a fall of the potential's barrier probably isn't an effect of the cell's size. In 16 of 18 such falls that we tested, the saddle had slid off as it was relaxed again in the larger cell. Within one search, any second potential only recalculates the energies, with no atom moved, and its figures aren't given here."]}, "run_times": {"this_calculation": ["The learned potential PET-MAD, relaxations and nudged elastic bands for an interstitial's hops, then single points of the smaller cell in PET-OMat (65 atoms, at least 8 paths, minima and saddles relaxed again with 321 atoms): 8.5 min on 16 vCPUs (Intel Xeon).", "The learned potential PET-MAD, finite-difference Hessian to precondition DFT's steps, 2 runs (65 atoms): 32 to 33 s each on 4 vCPUs (Intel Xeon).", "r²SCAN+rVV10 single point, 8 runs (65 atoms, 4 k-points, charged cell): 19 to 35 s each on 16 vCPUs (AMD EPYC), summing to 3.6 min.", "Together these used 3.3 vCPU-hours."]}}